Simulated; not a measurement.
{"formula": "Y10Mg3Ru", "space_group": "P6_3/mmc", "property": "relaxed structure and formation energy", "method": {"name": "r²SCAN", "program": "dft", "known_error": "On alloys and other crystals with few anions or none in our tests, it missed measured formation enthalpies by 0.05 eV per atom and volumes by 1.5% on average. Its competing phases and elements may have used any of our builds. Put on one zero, their energies agreed within 0.13 meV per atom in nine of ten, but about one magnetic run in fifty ended in another state."}, "notes": ["A learned potential took the relaxation's first steps, and DFT finished it. No distortion of lower symmetry was looked for, except any that an order of spins or orbitals brings, so the crystal may be unstable against one.", "The hull is built from a list of measured and predicted phases of these elements, in the same method. Most of those were relaxed by a learned potential and then loosely by DFT, which in a few left the potential's cell as it was.", "In our tests the cohesive energies of 22 transition metals missed by 0.4 eV per atom on average, and a compound carries its elements' errors in proportion.", "The states at the Fermi level are averaged over about 0.1 eV.", "A label such as Y1 counts that element's sites, in the structure's order.", "The formation energy is relative to hcp Y (ferromagnetic in r²SCAN, unlike the real metal; the moments lower that metal by about 40 meV per Y atom), hcp Mg and hcp Ru.", "Our list of phases has no other structure of this formula, so none was compared."], "caution": "Some of these results are doubtful; see the notes after them.", "structure": {"cell": {"a": 9.752, "c": 10.009}, "sites": [["Y", "2a", 0, 0, 0], ["Y", "6h", 0.5416, 0.0832, 0.25], ["Y", "12k", 0.2116, 0.4232, 0.0607], ["Mg", "6h", 0.8882, 0.7764, 0.25], ["Ru", "2c", "1/3", "2/3", 0.25]], "relaxed_in": "r²SCAN", "before_relaxation": {"source": "a guess, made by putting other elements into another crystal's structure, and relaxing or resizing it with learned potentials", "space_group": "P6_3/mmc", "cell": {"a": 9.746, "c": 10.027}, "sites": [["Y", "2a", 0, 0, 0], ["Y", "6h", 0.541, 0.082, 0.25], ["Y", "12k", 0.2117, 0.4234, 0.0599], ["Mg", "6h", 0.8885, 0.777, 0.25], ["Ru", "2c", "1/3", "2/3", 0.25]]}}, "values": {"formation_energy_eV_per_atom": -0.128, "energy_above_hull_meV_per_atom": 18, "cohesive_energy_eV_per_atom": 3.89, "band_gap_eV": 0.0, "states_at_fermi_level_per_eV_per_atom": 0.91, "unenhanced_sommerfeld_coefficient_mJ_per_K2_per_mol_of_atoms": 2.14, "density_g_per_cm3": 4.28, "volume_Å3_per_atom": 29.44, "magnetic_order": "antiferromagnetic", "kind_of_order_is_decided_in_this_method": true, "net_moment_μB_per_formula_unit": 0.0, "dimensions_of_bonding": 3, "is_polar": false, "nearest_neighbours_Å": {"Y–Ru": 2.8, "Y–Mg": 3.13}, "neighbours": {"Y1": "6 Mg at 3.13 Å and 6 Y at 3.63 Å [icosahedron]", "Y2": "2 Mg at 3.25 Å, 1 Ru at 3.52 Å and 10 Y (4 at 3.60, 2 at 3.66 and 4 at 3.74 Å)", "Y3": "1 Ru at 2.80 Å, 3 Mg (1 at 3.54 and 2 at 3.63 Å) and 10 Y at 3.56 to 3.79 Å", "Mg": "10 Y at 3.13 to 3.63 Å and 2 Mg at 3.27 Å [icosahedron]", "Ru": "9 Y (6 at 2.80 and 3 at 3.52 Å)"}, "lowest_mixture_of_other_formulas": [{"formula": "Y9Mg4Ru", "space_group": "P6_3/mmc", "share_of_atoms": 0.75, "formation_energy_eV_per_atom": -0.167, "structure_is_by_analogy": true}, {"formula": "Y", "share_of_atoms": 0.179}, {"formula": "Y3Ru", "space_group": "Pnma", "share_of_atoms": 0.071, "formation_energy_eV_per_atom": -0.293, "structure_is_from": "the Materials Project"}], "energy_above_that_mixture_meV_per_atom": 18}, "notes_on_the_results": {"notes": ["The relaxed crystal is itself among the listed phases, one built by analogy with a form of Y₁₀RuCd₃.", "DFT often gives a metal weak moments that the real one lacks, so this one's may not be real."]}, "run_times": {"relaxation_and_ground_state": ["The learned potential PET-MAD, first guess at the structure, which DFT may not use (28 atoms): 11 s on 4 vCPUs (Intel Xeon).", "r²SCAN single point, 17 runs: from 11 s (28 atoms, 5×5×5 k-mesh) to 9.8 min (56 atoms, 90 k-points, spin-polarised) on 16 vCPUs, summing to 24 min.", "r²SCAN single point (28 atoms, 4×4×4 k-mesh, light settings): 68 s on 4 vCPUs (Intel Xeon).", "r²SCAN relaxation (28 atoms, 4×4×4 k-mesh, 3 steps): 40 s on 16 vCPUs (Intel Xeon).", "r²SCAN single point with band energies (56 atoms, 90 k-points, bands at 54 k-points, spin-polarised): 9.1 min on 16 vCPUs (Intel Xeon).", "Together these used 9.2 vCPU-hours."]}}